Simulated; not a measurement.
{"formula": "BaCaGaF7", "space_group": "P2/c", "property": "large polarons", "method": {"name": "r²SCAN, by Fröhlich's model and Feynman's solution of it, from the band masses, the Born charges and the vibrations at Γ", "program": "dft", "known_error": "In our tests on six simple semiconductors and halides, the electrons' coupling lay within 20% of the value that follows from measurements in five (listed by Devreese, arXiv:cond-mat/0004497) and was half of it in CuCl (whose measured phonon we took from memory), and holes, edges of d or f bands and compounds of Pb, Bi or Po weren't tested."}, "notes": ["Masses are in electron masses, at the polar phonons' energy from each band edge, and α is the Fröhlich coupling. The model leaves out short-range forces, which can trap a carrier whatever its α.", "The remaining notes are on the crystal's structure and ground state.", "The gap of a halide in r²SCAN is typically 25 to 35% too narrow, by our tests."], "structure": {"cell": {"a": 5.4, "b": 5.417, "c": 19.563, "beta": 103.68}, "sites": [["Ba", "4g", 0.1806, 0.2389, 0.4318], ["Ca", "2e", 0, 0.676, 0.25], ["Ca", "2f", 0.5, 0.2061, 0.25], ["Ga", "4g", 0.3203, 0.2268, 0.6193], ["F", "4g", 0.004, 0.2834, 0.942], ["F", "4g", 0.1525, 0.0255, 0.6773], ["F", "4g", 0.2325, 0.3688, 0.309], ["F", "4g", 0.2537, 0.4936, 0.6751], ["F", "4g", 0.3405, 0.0562, 0.064], ["F", "4g", 0.3756, 0.1317, 0.8163], ["F", "4g", 0.4699, 0.4102, 0.5611]], "relaxed_in": "r²SCAN", "starting_structure": "a calculated one from the Materials Project"}, "values": {"electron_frohlich_coupling": 4.7, "electron_polaron_binding_meV": 207, "electron_polaron_mass_m_e": 2.0, "hole_frohlich_coupling": null, "hole_polaron_binding_meV": null, "hole_polaron_mass_m_e": null, "mean_longitudinal_polar_phonon_meV": 41}, "ground_state": {"method": "r²SCAN", "program": "dft", "energy_above_hull_meV_per_atom": 0, "magnetic_order": "none"}, "notes_on_the_results": {"notes": ["ε∞ is 2.28 and ε₀ is 8.93, and 1/ε∞ − 1/ε₀, as a mean over directions, is 0.327. The longitudinal polar modes that screen most lie between 18 and 71 meV. One mean stands for them only roughly.", "Electrons, at Γ: the conductivity mass is 0.58, and α uses ⟨√m⟩² = 0.57. Summed over the polar modes, α is 4.70, and with a mean phonon of 41 meV the length √(ħ/2mω) is 12.7 Å. The polaron is bound by 207 meV, and its mass is 2.0.", "Holes, at Γ: by our interpolation, one of their bands is flat, or curves the other way, in some direction, so no mass is given, and the model isn't applied.", "Each band within 0.12 eV of an edge is calculated out to 0.4 Å⁻¹ from it, and interpolated smoothly between the calculated directions. The conductivity mass is from the carriers' mean squared speed in those bands, by Boltzmann's weights. Their kT is set to two fifths of the phonons' energy, so that a parabolic band's current would be carried at that energy.", "For the coupling and the range of masses, a band is taken as a parabola in each direction, which understates α and the polaron's mass where it flattens further out. Where it doesn't reach the phonons' energy, the parabola is fitted where it comes nearest to that, and is rough. In the coupling, a split-off band counts by its Boltzmann factor at 300 K, or is left out if it's over 0.04 eV away and flat in some direction. A polaron's mass is the conductivity mass times the factor that Feynman's whole solution gives for the ellipsoid that best fits its band."]}, "run_times": {"this_property": ["r²SCAN DFPT Γ-point phonons, permittivity and Born charges with their ground state (40 atoms, 18 k-points, further k-points of its own for the field's response): 2.0 min on 16 vCPUs (AMD EPYC).", "r²SCAN single point with band energies (40 atoms, 18 k-points, bands at 105 k-points): 44 s on 16 vCPUs (AMD EPYC).", "r²SCAN single point with band energies (40 atoms, 18 k-points, bands at 169 k-points): 60 s on 16 vCPUs (Intel Xeon).", "Together these used 60 vCPU-minutes."]}}